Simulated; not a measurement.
{"formula": "Zn3BeTe4", "space_group": "P-43m", "property": "point defect", "of": {"defect": "Li on Zn's site"}, "method": {"name": "r²SCAN+rVV10 supercell at one k-point, searched from several starting structures in PBEsol, corrected for its size, and set against HSE06's band edges", "program": "VASP 6.6.1, with our DFT code for the band edges and the permittivity, and pydefect 0.10.1 for the correction", "known_error": "Twenty-four acceptors' levels were 0.26 eV from measured ones on average, and mostly too deep; formation energies were 0.5 eV off for Schottky and Frenkel pairs, nearly all in halides, and a like calculation of neutral oxygen vacancies was 0.8 eV off."}, "notes": ["Charges from +3 to −1 were calculated, in a supercell of 48 atoms whose images lie 10.3 Å apart. There, at one mean-value k-point, away from Γ, VASP relaxed 16 defect structures with PBEsol, and then, with r²SCAN+rVV10, the best at each charge that the defect held. A relaxation stops, often at its first step in the second functional, once it is predicted to gain under 4 meV more in the first or 8 meV in the second, and that gain is counted. One that runs out of steps may have up to 50 meV left. The size correction (after Kumagai and Oba) uses a static permittivity of 9.8.", "The remaining notes are on the crystal's structure and ground state.", "The gap in r²SCAN+rVV10 is typically 20 to 30% too narrow, by our tests.", "With spin–orbit coupling a gap in r²SCAN+rVV10 is usually too narrow, so it needn't be nearer the real one than the gap without."], "caution": "Some of these results are doubtful; see the notes after them.", "structure": {"cell": {"a": 5.972}, "sites": [["Zn", "3c", 0, 0.5, 0.5], ["Be", "1a", 0, 0, 0], ["Te", "4e", 0.2393, 0.2393, 0.2393]], "relaxed_in": "r²SCAN+rVV10", "starting_structure": "a calculated one, made by putting other elements into a structure from the Materials Project or the Crystallography Open Database and relaxing it with the learned potential PET-OMat"}, "values": {"host_band_gap_eV": 2.78, "stable_charges": [0, -1], "transition_levels": [{"charges": "0/-1", "above_valence_band_eV": 0.1, "below_conduction_band_eV": 2.68, "kind": "shallow acceptor"}], "formation_energy_with_fermi_level_at_valence_band_top_eV": {"0": 0.93, "-1": 1.03}, "formation_energy_with_fermi_level_in_mid_gap_eV": -0.36, "growth_for_these_energies": {"favours_the_defect": "most", "chemical_potentials_from_elements_at_0_K_eV": {"Li": -1.77, "Zn": -1.07}, "in_equilibrium_with": ["the phases into which the crystal would decompose, in its place", "elemental Te", "solid ZnTe from the Materials Project", "solid Li₂Te from the Materials Project"]}}, "ground_state": {"method": "r²SCAN+rVV10", "program": "our DFT code", "energy_above_hull_meV_per_atom": 12, "magnetic_order": "none"}, "notes_on_the_results": {"notes": ["Aligned by the mean electrostatic potential, HSE06's valence-band top lies 0.26 eV below r²SCAN+rVV10's, and its conduction-band bottom 0.24 eV above r²SCAN+rVV10's, whose gap is 2.28 eV with the supercell's settings. These values leave out spin–orbit coupling, which narrows the ground state's gap by 0.28 eV. Unless it is said below, a deep level stays put while those edges move, so its depth changes by that edge's shift.", "The level (0/−1) is shallow: no deeper state of its hole was found by a search that began in PBEsol, and a hydrogen-like model with a calculated band mass of 0.67 free-electron masses binds it by roughly 0.095 eV.", "At a charge of −1, it has 4 Te at 2.64 Å, where Zn had 4 Te at 2.63 Å.", "These energies put the crystal 12 meV per atom above its competing phases of other formulas, which is within the functional's error, so it is taken as level with them, which narrows the chemical potentials' range or fixes them.", "These numbers aren't settled, and are only for information. With the Fermi level at the valence-band top, the formation energy came out at 1.92 eV at a charge of +1.", "With the Fermi level at the valence-band top, the formation energy is 2.62 eV at a charge of +2. By these runs that charge is never stable, and in a larger cell the defect may not keep it.", "With the Fermi level less than 1.75 eV below the conduction-band bottom its energy is below zero, so it would form until it had pushed the Fermi level back.", "Only the nearest neighbours are listed, so longer bonds may be left out. HSE06 often makes so wide a gap too narrow, by a few tenths of an eV or, in the widest, by over 2 eV, so levels may lie further from one edge or both than is given, and one just inside the true gap may be missed. The edges' error also passes into the formation energies of charged states, and of those with a shallow or localised carrier."]}, "run_times": {"this_property": ["Our DFT code, r²SCAN single point, 2 runs (8 atoms): 6 s (54 k-points) and 8 s (256 k-points) on 4 vCPUs (AMD EPYC).", "Our DFT code, r²SCAN single point with band energies, 2 runs (8 atoms, 54 k-points): 5 s (bands at 4 k-points) and 8 s (bands at 19 k-points) on 4 vCPUs (AMD EPYC).", "Our DFT code, HSE06 single point (8 atoms, 54 k-points): 18 s on 16 vCPUs (AMD EPYC).", "Our DFT code, r²SCAN single point with band energies (8 atoms, 5×5×5 k-mesh, bands at 4 k-points): 9 s on 4 vCPUs (AMD EPYC).", "Our DFT code, r²SCAN DFPT Γ-point phonons, permittivity and Born charges with their ground state (8 atoms, 5×5×5 k-mesh, further k-points of its own for the field's response): 93 s on 4 vCPUs (Intel Xeon Platinum 8124M).", "pydefect, finite-size charge corrections, 16 runs: 2 to 3 s each on 4 vCPUs (Intel Xeon), summing to 34 s.", "Its runs, timed or not, include those on the perfect crystal, and any on an element, but not those behind its hull of competing phases."]}}